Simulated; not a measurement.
{"formula": "MoFe2GaN", "space_group": "P4/mmm", "property": "optical response and colour of a metal", "method": {"name": "r²SCAN", "program": "dft", "known_error": "In our tests on 21 metals, its reflectance near 633 nm missed the measured one by 4 percentage points in the median, but by 19 to 28 in copper, TiN and AuAl₂, and in an earlier test by 38 in VN."}, "notes": ["The spectrum is that of independent particles, without local fields or spin–orbit coupling. The free electrons' damping isn't calculated, but taken as 0.1 eV. The transitions between bands are smeared by 0.1 eV, and their lifetimes, which would smooth peaks and dips, are left out.", "A reflectance is a flat surface's at normal incidence, and the colour is that of its mirror reflection in daylight. They and ε are means over polarisations. The film is free-standing and has that mean ε, and the sunlight is AM1.5G. The sphere is far smaller than the wavelength, and a value for a range is a mean over photon energy.", "These are the figures of the magnetic order that is given, and can change much with that order. The plasma energy and colour can be far off if the moments are false.", "The lowest plasmon is taken as the first energy at which ε₁ rises through zero with an ε₂ under 2, or under 5 if that zero is sharp. The strongest peak of energy loss can lie far higher. Over 8 eV ε₁ often grazes zero, so the plasmon can be many eV wide, and another zero could have counted. Its energy hasn't been tested against measurement.", "The remaining notes are on the crystal's structure and ground state.", "r²SCAN can give a metal moments that are too large, or that the real one lacks, and can choose the wrong order."], "structure": {"cell": {"a": 3.809, "c": 4.089}, "sites": [["Mo", "1a", 0, 0, 0], ["Fe", "2e", 0, 0.5, 0.5], ["Ga", "1c", 0.5, 0.5, 0], ["N", "1b", 0, 0, 0.5]], "relaxed_in": "r²SCAN", "starting_structure": "a calculated one from the Alexandria database"}, "values": {"unscreened_plasma_energy_of_free_electrons_eV": 3.43, "least_unscreened_plasma_energy_over_polarisations_eV": 2.99, "polarisation_of_plasmon_and_onset": "along c", "lowest_plasmon_eV": 20.85, "interband_onset_eV": null, "reflectance_percent": {"450 nm": 54, "550 nm": 53, "633 nm": 55, "650 nm": 55}, "permittivity_at_633_nm": {"ε1": 5.1, "ε2": 24}, "interband_ε2": {"0.5 eV": 44, "0.75 eV": 31, "1 eV": 29, "1.25 eV": 25, "1.5 eV": 25, "2 eV": 23, "3 eV": 17, "5 eV": 9.8}, "colour_CIELAB": {"L*": 78, "a*": 2, "b*": 0, "C*": 2}, "sunlight_absorbed_by_an_opaque_piece_percent": 45, "daylight_through_a_10_nm_film_percent": 21, "width_of_hyperbolic_range_eV": 0.0, "absorption_of_a_small_sphere_in_water_um2_per_um3": {"400 to 700 nm": 13, "700 to 1350 nm": 4.1}, "mean_interband_ε2_from_800_to_2500_nm": 29}, "ground_state": {"method": "r²SCAN", "program": "dft", "energy_above_hull_meV_per_atom": 144, "magnetic_order": "ferromagnetic"}, "notes_on_the_results": {"notes": ["The free electrons' plasma energy is 3.43 eV (3.0 across c and 4.2 along c). The plasmon is given for light polarised along c, where the crystal conducts best. That polarisation's ε₁ first rises through zero at 3.09 eV, but with an ε₂ of 8.6 that is too damped to count as a plasmon. The lowest zero that is sharp, or has little loss, is the plasmon at 20.85 eV.", "For light polarised along c, the ε₂ of the transitions between bands is already over 1 at 0.3 eV, the lowest energy that is looked at, so no onset is given. A clear window, in which it stays under 1 just above the plasmon, is looked for only where the plasmon lies under 5 eV.", "At 633 nm, by axis, ε is 10 + 23i across c and −4.8 + 24i along c. Depending on the polarisation, it reflects 52% across c and 60% along c, a contrast of 9 points by the unrounded values.", "The absorption of a small sphere of it in water has no strong, clear peak between 0.5 and 5 eV, but rises to 46 μm² per μm³ by 5 eV. The sphere's plasmon needs ε₁ near −3.5 and a small ε₂.", "From 0.56 eV to 2.91 eV, ε₁ is negative for one polarisation and positive for another, and that is the widest of several such stretches. But to count as hyperbolic it has to be larger in size than ε₂ in both, and no such range is 0.05 eV wide. Within that stretch it comes nearest at 0.65 eV, where ε is 10 + 21i across c and −31 + 66i along c."]}, "run_times": {"this_property": ["r²SCAN single point with independent-particle optics (5 atoms, 1,452 k-points, 726-point k-mesh for the optics, 70 bands, k·p interpolation between the k-points, spin-polarised): 81 s on 4 vCPUs (AMD EPYC)."]}}